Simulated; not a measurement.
{"formula": "Fr2NaDyI6", "space_group": "Fm-3m", "property": "relaxed structure and formation energy", "method": {"name": "r²SCAN+rVV10", "program": "our DFT code", "known_error": "On compounds with a large volume per atom in our tests, it missed measured formation enthalpies by 0.06 eV per atom and volumes by 1.7% on average."}, "notes": ["DFT took every step of the relaxation. No distortion of lower symmetry was looked for, except any that an order of spins or orbitals brings, so the crystal may be unstable against one.", "The values with spin–orbit coupling rest on a further run, with no atom moved. All the others leave it out. In our tests on six compounds, our DFT code and VASP differed by 0.01 eV per atom on average in the coupling's effect on the formation energy.", "The hull is built from a list of measured and predicted phases of these elements, in the same method. Most of those were relaxed by a learned potential and then loosely by DFT, which in a few left the potential's cell as it was.", "Our list of phases has no other structure of this formula, so none was compared.", "Nearly all the compounds of Fr from which the hull is built are copies of like elements' compounds, so a missing competing phase is likelier than usual.", "Dy is calculated as trivalent, with its 4f electrons held in the core, so their moment and levels are left out. Its PAW file is pslibrary's, regenerated with an added f projector that was set by agreement with VASP.", "Holding 4f in the core leaves false steps in formation energy from one lanthanide to the next. The energy above the hull mostly cancels these steps. A frozen 4f shell overstates the lanthanides' contraction. In our r²SCAN tests against measured cells, insulators' volumes were typically 2% too large with Pr or Nd and 1 to 2% too small with Dy to Tm, against 0.5% too large with Y, La or Lu.", "Francium has no stable isotope, so this crystal is radioactive.", "The gap in r²SCAN+rVV10 is usually too narrow, but the 4f levels that are left out, above all Pr's and Tb's, can really lie inside a wide gap, and make the real one narrower still.", "With spin–orbit coupling a gap in r²SCAN+rVV10 is usually too narrow, so it needn't be nearer the real one than the gap without.", "Its values with spin–orbit coupling are our DFT code's without it, plus the changes that VASP finds in r²SCAN, since our DFT code can't add it with our PAW files that hold 4f electrons in the core."], "values": {"formation_energy_eV_per_atom": -1.671, "energy_above_hull_meV_per_atom": 3, "band_gap_eV": 3.63, "gap_is_direct": true, "least_direct_gap_eV": 3.63, "density_g_per_cm3": 5.19, "volume_Å3_per_atom": 44.56, "magnetic_order_without_4f_moments": "none", "formation_energy_with_spin_orbit_eV_per_atom": -1.65, "band_gap_with_spin_orbit_eV": 3.37, "least_direct_gap_with_spin_orbit_eV": 3.37, "dimensions_of_bonding": 3, "is_polar": false, "nearest_neighbours_Å": {"Dy–I": 2.99, "Na–I": 3.07, "Fr–I": 4.29}, "neighbours": {"Fr": "12 I at 4.29 Å [FrI₁₂ cuboctahedron]", "Na": "6 I at 3.07 Å [NaI₆ octahedron]", "Dy": "6 I at 2.99 Å [DyI₆ octahedron]", "I": "1 Dy at 2.99 Å, 1 Na at 3.07 Å and 4 Fr at 4.29 Å"}, "lowest_mixture_of_other_formulas": [{"formula": "Fr3Dy2I9", "space_group": "P6_3/mmc", "share_of_atoms": 0.467, "formation_energy_eV_per_atom": -1.714, "structure_is_by_analogy": true}, {"formula": "Fr3DyI6", "space_group": "P4_2/m", "share_of_atoms": 0.333, "formation_energy_eV_per_atom": -1.737, "structure_is_by_analogy": true}, {"formula": "NaI", "space_group": "Fm-3m", "share_of_atoms": 0.2, "formation_energy_eV_per_atom": -1.472, "structure_is_from": "the Materials Project"}], "energy_above_that_mixture_meV_per_atom": 3}, "structure": {"cell": {"a": 12.125}, "sites": [["Fr", "8c", 0.25, 0.25, 0.25], ["Na", "4a", 0, 0, 0], ["Dy", "4b", 0.5, 0.5, 0.5], ["I", "24e", 0.2534, 0, 0]], "relaxed_in": "r²SCAN+rVV10", "before_relaxation": {"source": "a guess, made by putting other elements into another crystal's structure, with its cell estimated from like compounds, by learned potentials and a fit to DFT's volumes", "space_group": "Fm-3m", "cell": {"a": 12.354}, "sites": [["Fr", "8c", 0.25, 0.25, 0.25], ["Na", "4a", 0, 0, 0], ["Dy", "4b", 0.5, 0.5, 0.5], ["I", "24e", 0.2558, 0, 0]]}}, "notes_on_the_results": {"notes": ["Through its 6 I, Na shares corners with 6 Dy. Through its 6 I, Dy shares corners with 6 Na. That count leaves out Fr.", "The formation energy is relative to bcc Fr (a calculated form, as the solid has never been made), bcc Na, hcp Dy (taken without spin, though weak 5d moments would lower that metal by about 20 meV per atom in r²SCAN with 4f frozen) and solid I₂.", "The relaxed crystal is itself among the listed phases, one built by analogy with a form of Cs₂NaYI₆.", "No moments survive from a start with parallel spins.", "The band gap is direct, at Γ.", "In VASP's r²SCAN, the gap with spin–orbit coupling is 3.42 eV, against 3.67 eV without it. Its band edges weren't searched for again with spin–orbit coupling, so its gap with that may be too wide."]}, "run_times": {"relaxation_and_ground_state": ["Our DFT code, r²SCAN+rVV10 single point (10 atoms, 3×3×3 k-mesh, spin-polarised): 54 s on 4 vCPUs (Intel Xeon).", "Our DFT code, r²SCAN+rVV10 relaxation (10 atoms, 3×3×3 k-mesh, 7 steps): 4.6 min on 4 vCPUs (Intel Xeon).", "Our DFT code, r²SCAN+rVV10 relaxation (10 atoms, 5×5×5 k-mesh, 2 steps): 25 s on 16 vCPUs (Intel Xeon).", "Our DFT code, r²SCAN+rVV10 single point with band energies, 2 runs (10 atoms, 3×3×3 k-mesh): 27 s (bands at 2 k-points) and 49 s (bands at 22 k-points) on 4 vCPUs (Intel Xeon)."]}}